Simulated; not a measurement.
{"property": "migration barrier of a dopant or an impurity", "host": "GeO2", "host_structure": "rutile", "guest": "Al", "defect": "interstitial Al", "charge": 3, "unpaired_electrons": 0, "choice_of_charge": "A rough first look in r²SCAN tried the charges +3 and +1. This one was taken as the lowest of those over part of the gap. It needn't be the stable one at a given Fermi level.", "definition": "The highest point of the lowest path that was found on which the guest can travel without end in at least one direction, counted from the defect's lowest form (a form is a relaxed local minimum), at a fixed charge and spin. As for diffusion in equilibrium, the path needn't pass through that form, though a guest that starts there has to get out of it first. The guest may take a host atom's site while that atom stays beside it (within 3.3 Å for the lowest form, unless the path has a lower one, and about 4.7 Å on the way, or 0.3 Å more in the larger cell). It leaves out the energy to form the defect, and any trapping at others.", "method": "Plane-wave PAW DFT in our DFT code, on the host's r²SCAN lattice, with the supercell fixed and all atoms free. Forms were relaxed from many starts and joined by climbing-image elastic bands, in r²SCAN at 420 eV, in 96 sites with one mean-value k-point. The search then went on from its low forms and hops in 288 sites with one mean-value k-point. In all it took 60 relaxations and 44 bands in r²SCAN. r²SCAN's barrier is from single points on the deciding structures, at 520 eV with 2×2×2 k-points. HSE06's adds to each of those the change from r²SCAN to HSE06 in the 96-site cell, where both relaxed the forms and the bands. HSE06 had no search of its own. The barrier has no spin polarisation. Single points at 420 eV, with the searches' k-points, then tested the lowest form and the highest saddle against r²SCAN's triplet and, if that lay under 2.5 eV above, against a start with opposite spins. Warnings about magnetism can come from those. A charged cell has a uniform background, and no correction, which would nearly cancel in a barrier. There is no zero-point, thermal, spin–orbit or added dispersion term.", "known_errors": "Against measured barriers of interstitials, r²SCAN missed 13 in covalent semiconductors, mostly silicon, by 0.11 eV on average (at worst 0.75 too low); 5 of H, Li and He in TiO₂, SnO₂ and In₂O₃ by 0.42 eV on average (at worst 1.15 too low); and 10 loosely measured ones, most in nitrides, by 0.43 eV on average (at worst 1.15 too low). HSE06 did about as well. None was of a halogen or in HfO₂, ZrO₂ or Al₂O₃, and a measured barrier can include trapping or be along a harder direction. The search can miss a lower form or path. A second one, with other random starts and twice the effort, moved 3 of 97 barriers by over 0.1 eV. VASP, on the same structures, came within 0.02 eV of 18 r²SCAN barriers of closed-shell defects in hosts with a gap, on average, and 0.11 at worst.", "migration_barrier_eV": {"r2SCAN": 0.55, "HSE06": 0.53}, "r2SCAN_barrier_is_for_travel": "along [0 0 1]", "directions": {"about": "These are r²SCAN's as relaxed, and those by extent count from form A. Directions and planes are in the conventional cell, and stand for their equivalents, which together may span more dimensions than one path does. All but the lowest had a lighter search, and so are upper bounds.", "r2SCAN_barriers_by_extent_of_travel_eV": {"along [0 0 1]": 0.55, "in all three dimensions": 1.64}}, "path": {"about": "Structures and energies here are r²SCAN's as relaxed, before the final single points, and energies count from form A. A letter stands for all of a form's copies by symmetry, and a hop may be taken either way. Up to five of the lowest forms are listed, with those on the path. Other atoms than those named may lie well off their sites.", "forms": {"A": {"r2SCAN_energy_eV": 0.0, "is": "Al between the sites. Nearest to the guest are 6 O at 1.75 to 1.94 Å."}, "B": {"r2SCAN_energy_eV": 0.33, "is": "Al between the sites. Nearest to the guest are 4 O at 1.71 to 1.79 Å."}, "C": {"r2SCAN_energy_eV": 0.7, "is": "Al 0.4 Å from a site of Ge, with a displaced Ge atom 2.6 Å from it. Nearest to the guest are 3 O at 1.73 to 1.78 Å and 2 O at 2.02 to 2.03 Å."}, "D": {"r2SCAN_energy_eV": 0.72, "is": "Al on a site of Ge, with a displaced Ge atom 3.3 Å from it. Nearest to the guest are 6 O at 1.87 to 1.94 Å."}, "E": {"r2SCAN_energy_eV": 0.92, "is": "Al on a site of Ge, with a displaced Ge atom 2.9 Å from it. Nearest to the guest are 5 O at 1.79 to 1.95 Å and 1 O at 2.23 Å."}}, "hops": [{"hop": 1, "between": ["A", "A"], "largest_moves": "Al by 1.4 Å", "r2SCAN_energies_along_it_eV": [0.0, 0.29, 0.55, 0.29, 0.0], "is_the_highest": true}], "a_sequence_of_hops_that_repeats": [1], "at_the_highest_saddle": "Nearest to the guest are 4 O at 1.75 Å."}, "r2SCAN_as_relaxed_by_sites_in_the_supercell_eV": {"96": 0.54, "288": 0.55, "96, for the larger cell's form and saddle": 0.54}, "structures": {"about": "The cells are the host's r²SCAN ones. The atoms are those within 4.5 Å of the guest, in Å from it, as r²SCAN relaxed them. The saddle needn't lie beside the lowest form.", "space_group": "P4_2/mnm (136)", "conventional_cell_ang": [[4.41, 0.0, 0.0], [0.0, 4.41, 0.0], [0.0, 0.0, 2.87]], "supercell_ang": [[8.821, 8.821, 8.609], [8.821, -8.821, -8.609], [-8.821, 8.821, -8.609]], "lowest_form": ["Al 0.00 0.00 0.00", "O 0.90 1.51 0.00", "O -0.90 -1.51 0.00", "O -1.25 0.73 -1.28", "O 1.25 -0.73 -1.28", "O -1.25 0.73 1.28", "O 1.26 -0.73 1.28", "Ge -2.56 0.03 0.00", "Ge 2.56 -0.03 0.00", "Ge 0.04 2.42 -1.46", "Ge -0.04 -2.42 -1.46", "Ge 0.04 2.42 1.46", "Ge -0.04 -2.42 1.46", "O -0.88 3.12 0.00", "O 0.88 -3.12 0.00", "O -0.85 -1.39 -2.81", "O 0.85 1.39 -2.81", "O 0.85 1.39 2.81", "O -0.85 -1.39 2.81", "O -3.11 -0.87 -1.45", "O 3.11 0.87 -1.45", "O -3.11 -0.87 1.45", "O 3.11 0.87 1.45", "Ge -2.19 -0.03 -2.86", "Ge 2.19 0.03 -2.86", "Ge -2.19 -0.03 2.86", "Ge 2.19 0.03 2.86", "O -3.61 1.44 0.00", "O 3.61 -1.44 0.00", "O 1.38 3.64 -1.43", "O -1.38 -3.64 -1.43", "O 1.38 3.64 1.43", "O -1.38 -3.64 1.43", "O -0.89 3.07 -2.86", "O 0.89 -3.07 -2.86", "O -0.89 3.07 2.86", "O 0.89 -3.07 2.86"], "highest_saddle": ["Al 0.00 0.00 0.00", "O -1.40 -0.82 0.66", "O 1.40 0.82 0.66", "O 0.82 -1.40 -0.66", "O -0.82 1.40 -0.66", "O 0.81 -1.36 2.05", "O -0.81 1.36 2.05", "O -1.36 -0.81 -2.05", "O 1.36 0.81 -2.05", "Ge -0.05 2.54 0.75", "Ge 2.54 0.05 -0.75", "Ge -2.54 -0.05 -0.75", "Ge 0.05 -2.54 0.75", "Ge -2.28 0.02 2.16", "Ge 2.28 -0.02 2.16", "Ge -0.02 -2.28 -2.16", "Ge 0.02 2.28 -2.16", "O -3.11 0.87 0.71", "O -0.87 -3.11 -0.71", "O 0.87 3.11 -0.71", "O 3.11 -0.87 0.71", "O -1.35 -0.83 3.54", "O 1.35 0.83 3.54", "O -0.83 1.35 -3.54", "O 0.83 -1.35 -3.54", "O -0.89 -3.10 2.17", "O 0.89 3.10 2.17", "O -3.10 0.89 -2.17", "O 3.10 -0.89 -2.17", "O -1.42 3.64 0.71", "O 1.42 -3.64 0.71", "O 3.64 1.42 -0.71", "O -3.64 -1.42 -0.71", "Ge 0.00 2.19 3.58", "Ge 0.00 -2.19 3.58", "Ge -2.19 0.00 -3.58", "Ge 2.19 0.00 -3.58", "O -3.56 -1.36 2.12", "O 3.56 1.36 2.12", "O -1.36 3.56 -2.12", "O 1.36 -3.56 -2.12"]}, "warnings_in_any_run_including_those_set_aside": {"cutoff_below_recommended": "The cutoff of 420 eV is below the recommended 500 eV.", "neb_end_point": "The last end point is at least 0.117 eV higher than another geometry on the same side of the energy maximum, so the barrier from this end point is underestimated.", "lost_moment": "An atom or the cell lost its initial magnetic moment."}, "run_times": ["a first look at one charge, with several r²SCAN relaxations side by side, in our DFT code (97 atoms): 173 s on 16 vCPUs (AMD EPYC).", "a stretch of the search, which is many r²SCAN relaxations and elastic bands, in our DFT code, 2 runs (97 to 289 atoms): 2,867 to 3,602 s each on 16 vCPUs (AMD EPYC).", "r²SCAN single point, in our DFT code, 2 runs (97 atoms): 17 to 20 s each on 16 vCPUs (AMD EPYC).", "r²SCAN single point, at the higher cutoff and on the finer mesh, in our DFT code, 2 runs (289 atoms): 375 to 378 s each on 16 vCPUs (AMD EPYC).", "relaxations in r²SCAN and then in HSE06, in our DFT code (97 atoms): 92 s on 16 vCPUs (AMD EPYC).", "elastic bands in r²SCAN and then in HSE06, with their ends' relaxations, in our DFT code (97 atoms): 248 s on 16 vCPUs (AMD EPYC).", "HSE06 single point, in our DFT code (97 atoms): 64 s on 16 vCPUs (AMD EPYC).", "r²SCAN single points that test a closed shell against spin-polarised states, in our DFT code, 3 runs (97 to 289 atoms): 43 to 453 s each on 16 vCPUs (AMD EPYC)."]}